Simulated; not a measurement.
{"formula": "CsLiCeSe3", "space_group": "P2_1/m", "property": "Bader charges", "method": {"name": "r²SCAN+rVV10, with Bader's analysis of the density", "program": "our DFT code", "known_error": "In our tests on over 100 crystals, our DFT code's and VASP's mean charges of an element differed by 0.01 e in the median, and by about 0.3 e at most, in perchlorates, where our DFT code's match a calculation with all the electrons."}, "notes": ["Sites are numbered by element in the order of the structure's list, and are given only where an element's atoms differ by 0.05 e or more.", "A Bader charge is not an oxidation state: in a salt it's usually smaller, and in an alloy it also counts how the atoms share the space.", "Our own script averages the atoms' charges, and gives any maximum of the density on a bond between two like atoms of a non-metal or metalloid to those atoms.", "The remaining notes are on the crystal's structure and ground state.", "r²SCAN leaves the 4f electron of trivalent Ce at the Fermi level, which can make an insulator a metal. A partly filled 4f shell has several states in r²SCAN, and a calculation can end in one that is up to 0.1 eV per atom above the lowest."], "caution": "The crystal's structure or ground state is in some doubt; see the notes after the results.", "values": {"mean_charges_e": {"Cs": 0.81, "Li": 0.87, "Ce": 1.85, "Se": -1.17}, "charges_of_unlike_sites_e": {"Se1": -1.15, "Se2": -1.06, "Se3": -1.32}, "mean_basin_volumes_Å3": {"Cs": 38.8, "Li": 3.6, "Ce": 19.7, "Se": 40.5}}, "structure": {"cell": {"a": 9.39, "b": 4.32, "c": 9.927, "beta": 109.03}, "sites": [["Cs", "2e", 0.2171, 0.25, 0.2618], ["Li", "2e", 0.0789, 0.25, 0.5976], ["Ce", "2e", 0.6825, 0.25, 0.153], ["Se", "2e", 0.1278, 0.25, 0.8681], ["Se", "2e", 0.5252, 0.25, 0.8485], ["Se", "2e", 0.8002, 0.25, 0.4464]], "relaxed_in": "r²SCAN+rVV10", "starting_structure": "a calculated one from the Alexandria database"}, "ground_state": {"method": "r²SCAN+rVV10", "program": "our DFT code", "energy_above_hull_meV_per_atom": 23, "magnetic_order": "none"}, "notes_on_the_results": {"notes": ["The basins leave out 3% of the cell, where the density is under 0.001 electrons per bohr³.", "The remaining notes are on the crystal's structure and ground state.", "At its size, the gap in r²SCAN+rVV10 is typically 20 to 40% too narrow, by our tests, and can be under half the real one.", "Its Ce comes out tetravalent, with no moment, which is doubtful in a compound without N, O, F or Cl: in our tests Ce was trivalent in all 30 such compounds that had a gap and a measured structure, though most of their formulas ask for that. So the real crystal, if it exists, may have moments on Ce, and then a narrower gap or none, whatever the method's usual error."]}, "run_times": {"this_property": ["Our DFT code, r²SCAN+rVV10 single point with Bader charges (12 atoms, 120 k-points): 58 s on 16 vCPUs (Intel Xeon)."]}}